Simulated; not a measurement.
{"formula": "Li5TaO5", "space_group": "C2/m", "property": "point defect", "of": {"defect": "O vacancy", "site": ["O", "4i", 0.1569, 0, 0.8177]}, "method": {"name": "r²SCAN supercell at one k-point, searched from several starting structures in PBEsol, corrected for its size, and set against HSE06's band edges", "program": "VASP 6.6.1, with our DFT code for the band edges and the permittivity, and pydefect 0.10.1 for the correction", "known_error": "Seven anion vacancies' levels were 0.6 eV from measured ones on average; formation energies were 0.5 eV off for Schottky and Frenkel pairs, nearly all in halides, and a like calculation of neutral oxygen vacancies was 0.8 eV off."}, "notes": ["Charges from +2 to −2 were calculated, in a supercell of 88 atoms whose images lie 9.7 Å apart. There, at one mean-value k-point, away from Γ, VASP relaxed twelve defect structures with PBEsol, and then, with r²SCAN, the best at each charge that the defect held. A relaxation stops, often at its first step in the second functional, once it is predicted to gain under 4 meV more in the first or 8 meV in the second, and that gain is counted. One that runs out of steps may have up to 50 meV left. The size correction (after Kumagai and Oba) uses a static permittivity of 12 to 33 by axis. Of three sites it is on the one that is lowest at a charge of +2, by 0.67 and 0.79 eV in PBEsol. Its other charges were started only there, and on another site its levels may differ.", "The remaining notes are on the crystal's structure and ground state.", "In a wide-gap oxide of Ti, V, Nb, Ta, Mo or W, the gap in r²SCAN is typically 0 to 15% below the measured edge of absorption, by our tests."], "caution": "The crystal's structure or ground state is in some doubt; see the notes after the results.", "values": {"host_band_gap_eV": 5.37, "stable_charges": [2, 1, 0, -1], "transition_levels": [{"charges": "+2/+1", "above_valence_band_eV": 3.75, "below_conduction_band_eV": 1.61}, {"charges": "+1/0", "above_valence_band_eV": 4.48, "below_conduction_band_eV": 0.89}, {"charges": "0/-1", "above_valence_band_eV": 4.96, "below_conduction_band_eV": 0.41}], "formation_energy_with_fermi_level_at_valence_band_top_eV": {"+2": -6.42, "+1": -2.67, "0": 1.81, "-1": 6.76, "-2": 12.84}, "formation_energy_with_fermi_level_in_mid_gap_eV": -1.06, "growth_for_these_energies": {"favours_the_defect": "most", "chemical_potentials_from_elements_at_0_K_eV": {"O": -5.18}, "in_equilibrium_with": ["elemental Ta", "solid Li₂O from the Materials Project", "solid Li₈Ta₂O₉ (structure by analogy)"]}, "opposite_growth": {"chemical_potentials_from_elements_at_0_K_eV": {"O": -1.1}, "in_equilibrium_with": ["O₂ gas at 1000 K and 1 bar"], "adds_to_formation_energy_eV": 4.08}, "unpaired_electrons": {"+2": 0, "+1": 1, "0": 0, "-1": 1}, "capture_of_a_carrier": {"charge_before": 1, "captures": "hole", "zero_phonon_line_eV": 3.75, "relaxation_energy_eV": 1.28, "mean_phonon_energy_meV": 66, "huang_rhys_factor": 19.6, "classical_barrier_to_nonradiative_capture_eV": 1.18, "emission_peak_if_radiative_eV": 2.47, "emission_width_at_300_K_eV": 0.74}}, "structure": {"cell": {"a": 9.709, "b": 3.993, "c": 5.794, "beta": 108.64}, "sites": [["Li", "2a", 0, 0, 0], ["Li", "4i", 0.2856, 0, 0.1535], ["Li", "4i", 0.3081, 0, 0.6393], ["Ta", "2c", 0, 0, 0.5], ["O", "2d", 0, 0.5, 0.5], ["O", "4i", 0.1459, 0, 0.3265], ["O", "4i", 0.1569, 0, 0.8177]], "relaxed_in": "r²SCAN", "starting_structure": "a calculated one from the Materials Project"}, "ground_state": {"method": "r²SCAN", "program": "our DFT code", "energy_above_hull_meV_per_atom": 4, "magnetic_order": "none"}, "notes_on_the_results": {"notes": ["Aligned by the mean electrostatic potential, HSE06's valence-band top lies 0.76 eV below r²SCAN's, and its conduction-band bottom 0.30 eV above r²SCAN's, whose gap is 4.31 eV with the supercell's settings. These values leave out spin–orbit coupling, which narrows the ground state's gap by 0.05 eV. Unless it is said below, a deep level stays put while those edges move, so its depth changes by that edge's shift.", "At a charge of +2, its 5 nearest Li (at first 1.95 to 2.11 Å away) move about 0.3 Å outwards, and its nearest Ta (at first 1.98 Å away) moves about 0.25 Å outwards. At a charge of +1, with one unpaired electron and 30% of the atoms' spin on one Ta, its 5 nearest Li (at first 1.95 to 2.11 Å away) move about 0.15 Å outwards, and its nearest Ta (at first 1.98 Å away) moves about 0.1 Å outwards. At a charge of 0, its 5 nearest Li (at first 1.95 to 2.11 Å away) move about 0.05 Å outwards, and its nearest Ta (at first 1.98 Å away) moves about 0.05 Å outwards. At a charge of −1, with one unpaired electron and 56% of the atoms' spin on one Ta, its 5 nearest Li (at first 1.95 to 2.11 Å away) move about 0.1 Å outwards, and its nearest Ta (at first 1.98 Å away) moves about 0.1 Å inwards.", "These energies put the crystal 4 meV per atom above its competing phases of other formulas, which is within the functional's error, so it is taken as level with them, which narrows the chemical potentials' range or fixes them.", "At a charge of +1 the defect can capture a hole from the valence-band top, which frees 3.75 eV. The atoms then move, by 2.2 amu^½ Å in mass-weighted distance, and give 1.28 eV to phonons, so the emission peaks at 2.47 eV. Of that relaxation, 0.50 eV is the correction for the cell's size, mostly for the ions' polarisation beyond it. The motion and its forces are only those within the cell. By the forces that set off that motion, the phonons' mean energy is 66 meV, and so the Huang–Rhys factor is 20. That makes the band 0.68 eV wide at half its height in the cold, and 0.74 eV at 300 K. The two states' parabolas cross 1.2 eV up, which is the classical barrier to capture without light. Any error in HSE06's gap passes into these energies. Stiff modes rule the phonons' mean energy, so the Huang–Rhys factor is a lower bound. The hole is taken from its band's edge, though by this method it first traps itself in this crystal, by 0.81 eV, which would lower the zero-phonon line by as much. In our tests in GaN, this method's emission peaks were 0.15 to 0.9 eV too low.", "O₂ is taken as no richer than at 1000 K and 1 bar, and all else is at 0 K. With the Fermi level less than 3.21 eV above the valence-band top its energy is below zero, so it would form until it had pushed the Fermi level back.", "At a charge of −2, where it isn't stable, the last carriers may be the band's own, which only so small a cell holds near the defect. By this method, the last electron at a charge of −1 is bound hardly more deeply, if at all, than one that traps itself in the perfect crystal, which gains 0.42 eV with its self-interaction avoided. So it may belong or pass to the host, and that charge may not be stable. In such a compound of Ta, HSE06's gap may be too wide as well as too narrow, and the levels' depths err with it. The edges' error also passes into the formation energies of charged states, and of those with a shallow or localised carrier.", "The remaining notes are on the crystal's structure and ground state.", "Learned potentials relaxed some other structures of this formula and put them higher, and DFT didn't calculate them, so one may still be lower."]}, "run_times": {"this_property": ["Our DFT code, r²SCAN single point (11 atoms, 100 k-points): 6 s on 4 vCPUs (AMD EPYC).", "Our DFT code, HSE06 single point with band energies (11 atoms, 50 k-points, bands at 5 k-points): 25 s on 16 vCPUs (AMD EPYC).", "Our DFT code, r²SCAN single point with band energies (11 atoms, 240 k-points, bands at 4 k-points): 8 s on 4 vCPUs (AMD EPYC).", "Our DFT code, r²SCAN DFPT Γ-point phonons, permittivity and Born charges with their ground state (11 atoms, 100 k-points, further k-points of its own for the field's response): 19 s on 16 vCPUs (AMD EPYC).", "pydefect, finite-size charge corrections, 16 runs: 2 to 4 s each on 4 vCPUs, summing to 46 s.", "Its runs, timed or not, include those on the perfect crystal, and any on an element, but not those behind its hull of competing phases."]}}